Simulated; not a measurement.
{"formula": "Mg2Pd3Ag", "space_group": "P-3m1", "property": "electric field gradients and quadrupole couplings", "method": {"name": "r²SCAN", "program": "our DFT code", "known_error": "In our tests on 74 crystals, 83 quadrupole couplings of various elements lay typically 10% from the measured ones, and within 25% four times in five, though small ones can be far off."}, "notes": ["The gradients are for atoms at rest. Vzz is the tensor's principal value of largest size. A coupling is the size of eQVzz/h, for the isotope's tabulated quadrupole moment Q (Stone, IAEA, INDC(NDS)-0833, 2021). A site's number counts its element's sites in the structure's order."], "caution": "Some of these results are doubtful; see the notes after them.", "structure": {"cell": {"a": 4.458, "c": 5.483}, "sites": [["Mg", "2d", "1/3", "2/3", 0.1811], ["Pd", "1a", 0, 0, 0], ["Pd", "2d", "1/3", "2/3", 0.6846], ["Ag", "1b", 0, 0, 0.5]], "relaxed_in": "r²SCAN", "starting_structure": "a guess, made by putting other elements into another crystal's structure, and relaxing or resizing it with learned potentials"}, "values": {"sites": {"Mg": {"Vzz_1e21_V_per_m2": 0.26, "asymmetry": 0.0, "Vzz_axis": "along c (towards a neighbouring Pd)", "isotope": "25Mg", "quadrupole_coupling_size_MHz": 1.25, "highest_NQR_line_MHz": 0.375}, "Pd1": {"Vzz_1e21_V_per_m2": -5.28, "asymmetry": 0.0, "isotope": "105Pd", "quadrupole_coupling_size_MHz": 84.3, "highest_NQR_line_MHz": 25.3}, "Pd2": {"Vzz_1e21_V_per_m2": 2.67, "asymmetry": 0.0, "isotope": "105Pd", "quadrupole_coupling_size_MHz": 42.6, "highest_NQR_line_MHz": 12.8}, "Ag": {"Vzz_1e21_V_per_m2": -1.95, "asymmetry": 0.0}}}, "ground_state": {"method": "r²SCAN", "program": "our DFT code", "energy_above_hull_meV_per_atom": 1, "magnetic_order": "none"}, "notes_on_the_results": {"notes": ["The gradient at Pd1 and Pd2 is what is left of large parts that cancel. In our repeats of gradients over 0.3 × 10²¹ V/m² that passed our other checks, our DFT code's and VASP's sizes differed by over a quarter at 3 of 36 sites of Pd and 12 of 55 of Pt.", "At Pd1, Pd2 and Ag, a coarser mesh of k-points may change the gradient by up to a quarter, or by 0.04 × 10²¹ V/m² where it is small."]}, "run_times": {"this_property": ["Our DFT code, r²SCAN single point with electric field gradients (6 atoms, 3,888 k-points): 12 s on 16 vCPUs (AMD EPYC).", "Our DFT code, r²SCAN single point with electric field gradients (6 atoms, 2,304 k-points): 22 s on 4 vCPUs (AMD EPYC).", "Together these used 4.7 vCPU-minutes."]}}